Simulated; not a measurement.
{"formula": "Sr2LaCu4O8", "space_group": "Cmmm", "property": "magnetic moments under pressure", "method": {"name": "r²SCAN, from cells of slightly less and more volume with the shape and atoms relaxed, at 0 K", "program": "dft", "known_error": "In our tests of r²SCAN on three strongly magnetic metals, the net moment's fall with pressure was within 12% of the measured one in two of them, but three times too small in YFe₂, and in 29 crystals whose d ln m/d ln V was 1 or more, another meta-GGA found no magnetic order in half, and typically differed by a factor of two in the rest."}, "notes": ["The remaining notes are on the crystal's structure and ground state.", "Without a U, r²SCAN can turn an insulating oxide or halide with moments into a metal.", "r²SCAN can give a metal moments that are too large, or that the real one lacks, and can choose the wrong order."], "caution": "Some of these results are doubtful; see the notes after them.", "values": {"log_moment_slope_with_log_volume": 0.7, "hydrostatic_bulk_modulus_GPa": 118}, "structure": {"cell": {"a": 3.866, "b": 26.844, "c": 3.809}, "sites": [["Sr", "4i", 0, 0.1363, 0], ["La", "2a", 0, 0, 0], ["Cu", "4j", 0, 0.2866, 0.5], ["Cu", "4j", 0, 0.4324, 0.5], ["O", "4i", 0, 0.4403, 0], ["O", "4j", 0, 0.0605, 0.5], ["O", "4j", 0, 0.2167, 0.5], ["O", "4j", 0, 0.3538, 0.5]], "relaxed_in": "r²SCAN", "starting_structure": "a calculated one, made by putting other elements into a structure from the Materials Project or the Crystallography Open Database and relaxing it with the learned potential PET-OMat"}, "ground_state": {"method": "r²SCAN", "program": "dft", "energy_above_hull_meV_per_atom": 23, "magnetic_order": "antiferromagnetic"}, "notes_on_the_results": {"notes": ["With 2% less and more volume (steps of 0.02 in ln V), and the shape and atoms relaxed, in the same magnetic order, the pressure changes by +2.49 and −2.24 GPa, which is a bulk modulus of 118 GPa. Each 1% of volume changes a by 0.13%, b by 0.42% and c by 0.45%.", "The integral of the spin density's size, which is 0.10 μB per atom, changes by −1.63% when squeezed and by +1.15% when stretched, so d ln m/d ln V is 0.70.", "In this method a strain lowers the structure's energy, so it is mechanically unstable, and these results are for it with its symmetry kept."]}, "run_times": {"this_property": ["r²SCAN relaxation in a fixed cell, 7 runs (30 atoms, 243 k-points, spin-polarised): from 66 s (3 steps) to 2.0 min (4 steps) on 16 vCPUs (AMD EPYC), summing to 9.9 min."]}}